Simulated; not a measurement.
{"formula": "Ce4NbO10", "space_group": "R-3m", "property": "Bader charges", "method": {"name": "r²SCAN+U (U = 1 eV on Ce), with Bader's analysis of the density", "program": "our DFT code", "known_error": "In our tests on over 100 crystals, our DFT code's and VASP's mean charges of an element differed by 0.01 e in the median, and by about 0.3 e at most, in perchlorates, where our DFT code's match a calculation with all the electrons."}, "notes": ["Sites are numbered by element in the order of the structure's list, and are given only where an element's atoms differ by 0.05 e or more.", "A Bader charge is not an oxidation state: in a salt it's usually smaller, and in an alloy it also counts how the atoms share the space.", "Our own script averages the atoms' charges, and gives any maximum of the density on a bond between two like atoms of a non-metal or metalloid to those atoms.", "Electrons between the atoms, as in an electride, count as an atom's unless the density has a maximum there.", "The remaining notes are on the crystal's structure and ground state.", "r²SCAN+U can choose the wrong magnetic order, or give one to a crystal that really has none."], "caution": "The crystal's structure or ground state is in some doubt; see the notes after the results.", "values": {"mean_charges_e": {"Ce": 2.38, "Nb": 2.84, "O": -1.24}, "charges_of_unlike_sites_e": {"Ce1": 2.42, "Ce2": 2.34, "O1": -1.26, "O2": -1.21, "O3": -1.27, "O4": -1.2, "O5": -1.23}, "mean_basin_volumes_Å3": {"Ce": 15.2, "Nb": 9.3, "O": 12.4}}, "structure": {"cell": {"a": 3.812, "c": 46.166}, "sites": [["Ce", "6c", 0, 0, 0.201], ["Ce", "6c", 0, 0, 0.397], ["Nb", "3a", 0, 0, 0], ["O", "6c", 0, 0, 0.0424], ["O", "6c", 0, 0, 0.1496], ["O", "6c", 0, 0, 0.2534], ["O", "6c", 0, 0, 0.3423], ["O", "6c", 0, 0, 0.4485]], "relaxed_in": "r²SCAN+U (U = 1 eV on Ce)", "starting_structure": "a calculated one from the Alexandria database"}, "ground_state": {"method": "r²SCAN+U", "program": "our DFT code", "energy_above_hull_meV_per_atom": 75, "magnetic_order": "ferromagnetic", "kind_of_order_is_decided_in_this_method": false}, "notes_on_the_results": {"notes": ["The remaining notes are on the crystal's structure and ground state.", "The magnetic order is undecided, since the lowest states are too close to rank with confidence.", "The ground state's Fermi level lies about 0.2 eV above a gap of about 1.7 eV, with 1 electron between them for every 15 atoms.", "The crystal comes out as a metal with its U, which suits insulators: a U favours moments, and an order of charges or orbitals that would open a gap can be missed."]}, "run_times": {"this_property": ["Our DFT code, r²SCAN+U single point with Bader charges (15 atoms, 512 k-points, spin-polarised): 4.4 min on 16 vCPUs (Intel Xeon)."]}}